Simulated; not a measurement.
{"material": "amorphous Si₃₆Ge₂₈Se₃₆", "nominal_atomic_percent": {"Ge": 28.0, "Se": 36.0, "Si": 36.0}, "how_its_cells_were_made": "A learned potential (a NEP) cooled 6 melts of about 100 atoms (starting temperature 1200 K) at 0.7 K/ps, under 0.3 GPa, and another, PET-MAD, annealed them. VASP, in r²SCAN+rVV10 without spin, then relaxed each glass's atoms and volume at 0 K. The melts were cooled under a load, which was chosen to bring six trial glasses near their measured densities. So fast a quench leaves more disorder than a real glass has, and the composition may really crystallise or unmix.", "cell": "Number 1 of 6. One cell's values scatter about the glass's.", "atoms_in_the_cell": {"Ge": 28, "Se": 36, "Si": 36}, "structure": {"method": "A learned potential's quench, last relaxed in r²SCAN+rVV10 by our DFT code.", "cubic_cell_side_angstrom": 13.514, "positions_angstrom": {"Ge": [[6.17, 5.57, 4.08], [8.39, 7.67, 12.83], [3.62, 9.33, 5.09], [0.26, 2.42, 8.43], [6.88, 7.85, 3.47], [1.88, 0.01, 11.53], [7.19, 11.78, 8.15], [11.09, 11.22, 7.18], [6.29, 10.45, 10.0], [6.97, 0.66, 8.59], [3.13, 8.04, 2.9], [10.09, 4.63, 0.69], [6.11, 8.94, 5.54], [2.03, 12.56, 6.48], [12.16, 8.33, 0.34], [9.49, 11.57, 8.96], [5.89, 12.34, 4.36], [5.33, 8.25, 1.6], [10.15, 7.03, 0.95], [0.39, 8.34, 2.37], [13.51, 9.45, 9.97], [7.44, 10.98, 5.79], [7.69, 4.38, 0.39], [7.03, 5.0, 6.52], [10.23, 0.23, 4.5], [9.14, 8.39, 2.73], [0.6, 11.29, 11.68], [13.41, 3.74, 1.99]], "Se": [[11.8, 4.93, 10.33], [8.31, 6.82, 10.49], [10.45, 1.73, 7.35], [12.64, 0.34, 5.14], [11.03, 1.07, 2.19], [10.0, 13.32, 10.5], [12.62, 5.5, 7.2], [12.29, 12.2, 12.99], [6.38, 6.5, 13.47], [0.52, 8.91, 5.99], [2.01, 1.78, 6.67], [2.83, 10.2, 8.71], [1.75, 9.65, 13.09], [3.74, 5.91, 3.9], [1.12, 7.3, 10.06], [5.03, 3.8, 7.37], [8.41, 1.35, 13.04], [1.58, 0.24, 1.68], [3.91, 2.07, 3.91], [8.82, 3.5, 10.06], [10.21, 10.17, 11.05], [9.46, 7.58, 6.45], [0.08, 5.31, 0.07], [3.27, 3.74, 0.7], [12.0, 2.06, 12.23], [4.63, 7.45, 10.84], [5.3, 3.05, 11.27], [8.42, 12.46, 1.91], [0.76, 4.57, 4.05], [3.63, 6.86, 7.31], [3.54, 11.77, 4.44], [1.7, 3.31, 10.36], [13.45, 13.47, 8.99], [13.36, 10.73, 2.79], [7.72, 2.13, 3.63], [10.46, 4.41, 4.36]], "Si": [[6.61, 0.01, 12.48], [8.76, 10.03, 12.83], [5.56, 1.65, 6.98], [9.11, 1.41, 9.17], [12.57, 7.9, 4.42], [10.76, 6.91, 10.04], [12.39, 5.59, 4.91], [10.42, 8.85, 4.69], [7.48, 3.11, 11.89], [6.12, 12.08, 1.99], [0.78, 2.08, 12.01], [6.57, 3.77, 2.46], [9.87, 11.14, 5.09], [5.64, 0.89, 10.57], [11.98, 13.45, 7.27], [3.63, 0.44, 7.61], [4.05, 11.18, 10.42], [11.86, 10.64, 1.08], [5.18, 0.37, 0.77], [11.33, 7.35, 7.77], [5.97, 7.19, 7.24], [6.92, 11.2, 12.22], [1.44, 2.34, 0.76], [11.11, 3.32, 2.43], [3.58, 10.94, 12.83], [11.79, 4.33, 12.54], [6.4, 8.09, 9.48], [9.54, 10.49, 1.5], [12.54, 9.38, 7.7], [11.81, 8.49, 11.39], [3.1, 13.13, 0.04], [4.77, 2.46, 1.82], [3.64, 13.45, 9.92], [5.87, 1.21, 4.71], [5.53, 10.35, 0.46], [3.1, 7.96, 9.2]]}}, "density": {"method": "The volume that VASP's r²SCAN+rVV10 gave after the learned potential's quench.", "known_error": "It was about 4% under the measured density in 32 chalcogenide glasses and films.", "g_per_cm3": 3.96}, "thermal_conductivity": {"method": "Calculated by the harmonic theory of Allen and Feldman, in r²SCAN+rVV10 without spin, by our plane-wave PAW DFT code. That relaxed the cell's atoms again at its volume, to 0.003 eV/Å, and found its force constants by perturbation theory, at 300 eV and Γ. They were interpolated to 4×4×4 wavevectors. The long-ranged forces of the Born charges are left out in this cell, where the filled and empty levels at that k-point, which may be a defect's, lie within 0.5 eV, and the levels there are smeared by 0.05 eV. A mode's diffusivity sums its couplings to the others by the heat flux, and we gave that sum's delta function a Gaussian's standard deviation of 0.59 meV, which is four spacings of the lower half of the modes. The modes have Bose–Einstein statistics, and the structure is frozen at every temperature. Anharmonicity, the long free paths of sound waves, any electrons' heat and a film's interfaces are left out.", "known_error": "It usually reads low, and it failed its check on changes. For about 35 chalcogenide glasses and films at room temperature, it gave a median of about 0.75 of the measured value, and 0.6 to 1.15 for eight in ten. Most bulk selenides read about 0.7, as did Ge₂Sb₂Te₅, the best-measured film, while one laboratory's films and two Te-rich glasses mostly read high. It followed the changes among bulk Ge–Ga–Se glasses, but among like tellurides it did worse than assuming none. Other temperatures are unchecked, and many such glasses soften or crystallise below 600 K.", "at_300_k_w_per_m_k": 0.242, "along_x_y_and_z_at_300_k_w_per_m_k": [0.231, 0.222, 0.272], "by_temperature_w_per_m_k": {"100 K": 0.201, "150 K": 0.223, "200 K": 0.233, "250 K": 0.239, "300 K": 0.242, "400 K": 0.245, "500 K": 0.247, "600 K": 0.248}}, "run_times": ["r²SCAN+rVV10 relaxation, perturbation theory and Allen–Feldman sums in our DFT code (100 atoms): 718 s on 16 vCPUs (AMD EPYC)."]}